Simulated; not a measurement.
{"formula": "Hf3FeC", "space_group": "Cmcm", "property": "orbital make-up of the electronic states", "method": {"name": "r²SCAN, with Löwdin's projections of the states", "program": "our DFT code", "known_error": "In our tests on 61 crystals, our DFT code and VASP agreed within 0.05 eV on a centre and 1 point on a share nine times in ten, but another choice of orbitals often changes a share by 10 to 60% of itself, and typically moves a centre by 0.1 eV, or by 0.3 for an early metal's d and 0.7 for a metal's p."}, "notes": ["Our DFT code projects the states on free atoms' orbitals, made orthogonal by Löwdin's method, and our own script averages over energy, so counts and shares are approximate.", "A shell's centre is the mean energy of the middle 80% of its filled states, over all its element's atoms, and its marks are the means around their 10% and 90% points. Its count includes its share of the bonds, so a formally empty shell has one too.", "Energies are from the Fermi level, and states are counted down to −12 eV, or −17 for Hf 5d and C 2p. A shell may have gaps between its marks, so its centre is a mean and needn't be a level. Weight in a distant band can pull a mark far out, and the centre too.", "Densities of states are of both spins, and are converged to about 5%, except beside narrow peaks and in dips. Those at the Fermi level are averaged over about 0.1 eV, so beside a steep edge they take in its tail.", "The rest of the states lies in shells that aren't named, such as most elements' outer s, or in no orbital, as between the atoms. Most metals' empty p shells aren't projected on, so their neighbours' counts and shares take in part of that weight.", "These states are calculated without spin–orbit coupling, which would split Hf 5d.", "The remaining notes are on the crystal's structure and ground state.", "r²SCAN puts the magnetic metals Cr, Fe and Co too low in energy beside many of their compounds, so one that has been made can seem unstable, most of all where that element is among its competing phases.", "r²SCAN can give a metal moments that are too large, or that the real one lacks, and can choose the wrong order."], "structure": {"cell": {"a": 3.277, "b": 11.444, "c": 8.752}, "sites": [["Hf", "4c", 0, 0.0588, 0.25], ["Hf", "8f", 0, 0.3686, 0.0574], ["Fe", "4c", 0, 0.7422, 0.25], ["C", "4a", 0, 0, 0]], "relaxed_in": "r²SCAN", "starting_structure": "a calculated one from the Open Quantum Materials Database"}, "values": {"filled_shells": {"Hf 5d": {"electrons_per_atom": 3.0, "centre_eV": -2.16, "lower_mark_eV": -5.8, "upper_mark_eV": -0.4}, "Fe 3d": {"electrons_per_atom": 6.7, "centre_eV": -2.32, "lower_mark_eV": -3.4, "upper_mark_eV": -0.7}, "C 2p": {"electrons_per_atom": 3.4, "centre_eV": -3.22, "lower_mark_eV": -5.1, "upper_mark_eV": -1.4}}, "states_at_the_fermi_level_per_eV_per_atom": 0.64, "mean_states_per_eV_per_atom_in_ranges_from_the_fermi_level": {"−1.5 to 0 eV": 0.91, "−0.3 to 0 eV": 0.69, "0 to 0.3 eV": 0.82, "0 to 1.5 eV": 0.62}, "shares_at_the_fermi_level_percent": {"Hf 5d": 60, "Fe 3d": 24, "C 2p": 3, "the rest": 13}, "states_at_the_fermi_level_per_eV_per_atom_of_its_element": {"Hf 5d": 0.63, "Fe 3d": 0.76, "C 2p": 0.11}}, "ground_state": {"method": "r²SCAN", "program": "our DFT code", "energy_above_hull_meV_per_atom": 112, "magnetic_order": "antiferromagnetic"}, "notes_on_the_results": {"notes": ["Within 1.5 eV of the Fermi level the density of states, per eV and atom and averaged over about 0.1 eV, is highest (1.21) at −1.25 eV. It stays above half of that from −1.88 to −0.12 eV, which reaches beyond those 1.5 eV. Within 1.5 eV of the Fermi level it is lowest (0.43) at +0.80 eV."]}, "run_times": {"this_property": ["Our DFT code, r²SCAN single point with density of states (10 atoms, 484 k-points, 3,528-point k-mesh for the density of states, spin-polarised): 8.3 min on 16 vCPUs (Intel Xeon)."]}}